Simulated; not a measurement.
{"formula": "BaFe3Ge2", "space_group": "P6_3/mmc", "property": "relaxed structure and formation energy", "method": {"name": "r²SCAN", "program": "dft", "known_error": "On magnetic metals in our tests, it missed measured formation enthalpies by 0.08 eV per atom and volumes by 2% on average. Its competing phases and elements may have used any of our builds. Put on one zero, their energies agreed within 0.13 meV per atom in nine of ten, but about one magnetic run in fifty ended in another state."}, "notes": ["A learned potential took the relaxation's first steps, and DFT finished it. No distortion of lower symmetry was looked for, except any that an order of spins or orbitals brings, so the crystal may be unstable against one.", "The hull is built from a list of measured and predicted phases of these elements, in the same method. Most of those were relaxed by a learned potential and then loosely by DFT, which in a few left the potential's cell as it was.", "In our tests the cohesive energies of 22 transition metals missed by 0.4 eV per atom on average, and a compound carries its elements' errors in proportion.", "The states at the Fermi level are averaged over about 0.1 eV.", "A label such as Fe1 counts that element's sites, in the structure's order.", "The formation energy is relative to bcc Ba, ferromagnetic bcc Fe and diamond Ge.", "Our list of phases has no other structure of this formula, so none was compared.", "r²SCAN puts the magnetic metals Cr, Fe and Co too low in energy beside many of their compounds, so one that has been made can seem unstable, most of all where that element is among its competing phases. In our tests, the formation energies of CoSb, Co₂P, Zr₂Co, HfCo₂, FeGe, FeSi and Cr₃Si lay about 0.1 to 0.2 eV per atom above measured ones, but those of Pt's alloys with Cr or Fe (CrPt₃, FePt, FePt₃ and Fe₃Pt) lay about as far below.", "r²SCAN can give a metal moments that are too large, or that the real one lacks, and can choose the wrong order."], "structure": {"cell": {"a": 4.084, "c": 15.795}, "sites": [["Ba", "2b", 0, 0, 0.25], ["Fe", "2a", 0, 0, 0], ["Fe", "4f", "1/3", "2/3", 0.0576], ["Ge", "4f", "1/3", "2/3", 0.5993]], "relaxed_in": "r²SCAN", "before_relaxation": {"source": "a calculated one from the Alexandria database", "space_group": "P6_3/mmc", "cell": {"a": 4.072, "c": 15.625}, "sites": [["Ba", "2b", 0, 0, 0.25], ["Fe", "2a", 0, 0, 0], ["Fe", "4f", "1/3", "2/3", 0.056], ["Ge", "4f", "1/3", "2/3", 0.5984]]}}, "values": {"formation_energy_eV_per_atom": -0.214, "energy_above_hull_meV_per_atom": 105, "cohesive_energy_eV_per_atom": 4.18, "band_gap_eV": 0.0, "states_at_fermi_level_per_eV_per_atom": 0.65, "unenhanced_sommerfeld_coefficient_mJ_per_K2_per_mol_of_atoms": 1.54, "density_g_per_cm3": 6.55, "volume_Å3_per_atom": 19.01, "magnetic_order": "antiferromagnetic", "kind_of_order_is_decided_in_this_method": true, "net_moment_μB_per_formula_unit": 0.0, "dimensions_of_bonding": 3, "is_polar": false, "nearest_neighbours_Å": {"Fe–Ge": 2.45, "Fe–Fe": 2.53, "Ba–Ge": 3.35}, "neighbours": {"Ba": "6 Ge at 3.35 Å, 8 Fe (6 at 3.85 and 2 at 3.95 Å) and 6 Ba at 4.08 Å", "Fe1": "6 Fe at 2.53 Å and 6 Ge at 2.83 Å", "Fe2": "4 Ge (3 at 2.45 and 1 at 2.48 Å) and 3 Fe at 2.53 Å", "Ge": "7 Fe (3 at 2.45, 1 at 2.48 and 3 at 2.83 Å) and 3 Ba at 3.35 Å"}, "shortest_distances_of_other_pairs_Å": {"Ge–Ge": 3.93}, "lowest_mixture_of_other_formulas": [{"formula": "Fe15Ge", "space_group": "Cmmm", "share_of_atoms": 0.533, "formation_energy_eV_per_atom": -0.034, "structure_is_by_analogy": true}, {"formula": "BaGe2", "space_group": "Pnma", "share_of_atoms": 0.35, "formation_energy_eV_per_atom": -0.631, "structure_is_from": "the Materials Project"}, {"formula": "Ba3Ge4", "space_group": "P4_2/mnm", "share_of_atoms": 0.117, "formation_energy_eV_per_atom": -0.687, "structure_is_from": "the Materials Project"}], "energy_above_that_mixture_meV_per_atom": 105}, "notes_on_the_results": {"notes": ["The Ba₃Ge₄ in the mixture lies 2 meV per atom below a measured form, which is in space group Cmmm (COD 1537183)."]}, "run_times": {"relaxation_and_ground_state": ["The learned potential PET-OMat, first guess at the structure, which DFT may not use (12 atoms): 6 s on 4 vCPUs (AMD EPYC).", "r²SCAN single point, 15 runs (12 atoms): from 7 s (243 k-points, light settings) to 30 s (243 k-points, spin-polarised, light settings) on 4 vCPUs (AMD EPYC), summing to 4.6 min.", "r²SCAN single point, 13 runs (spin-polarised): from 10 s (12 atoms, 400 k-points, light settings) to 1.8 min (48 atoms, 144 k-points) on 16 vCPUs (AMD EPYC), summing to 7.5 min.", "r²SCAN relaxation, 6 runs (spin-polarised): from 17 s (12 atoms, 243 k-points, 6 steps) to 87 s (48 atoms, 48 k-points, 6 steps) on 16 vCPUs (AMD EPYC), summing to 4.1 min.", "r²SCAN single point with band energies (12 atoms, 576 k-points, bands at 155 k-points, spin-polarised): 42 s on 16 vCPUs (AMD EPYC).", "Together these used 3.6 vCPU-hours."]}}